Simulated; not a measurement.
{"step": "CCCHCHCC* + O* → CCCHCCC* + OH*", "face": "Mo(321)", "about": "Part of a network of reactions for the thermal atomic layer deposition of Mo on itself. The slab was cut from the crystal at rev-vdW-DF2's lattice (a = 3.149 Å), and is 8.2 Å thick, with its lowest 45% of atoms held. It has narrow (110) terraces, between close-packed steps. In rev-vdW-DF2's tests of this slab with Cl, CO and an adatom, a finer k-mesh than the energies' moved an energy of adsorption by up to 0.02 eV (0.9%), a wider cell (where the site was the same) by 0.010 eV (0.5%), and more held layers by 0.007 eV (0.4%), where the percentages are of those energies' mean size.", "method": "Plane-wave PAW DFT in our DFT code. rev-vdW-DF2 made the structures and vibrations, from starts that learned potentials proposed, and r²SCAN+rVV10, optB88-vdW and RPBE are single points on those structures. optB88-vdW is close kin to rev-vdW-DF2, so their agreement shows little, and RPBE has no dispersion, so it binds large fragments too weakly. A star marks what is adsorbed. Each fragment is alone in its cell on a clean face, where a film that grows is crowded and rough. Energies are electronic, with no zero-point energy unless they say so. The slab is Mo66, with its lowest 30 atoms held, in a cell of 1.11 nm² by 25 Å, with a dipole correction. Its k-mesh is 2×2 shifted for structures and 3×3 for energies, which are extrapolated from a Gaussian smearing of 0.2 eV. Each energy had a search for lower electronic states. rev-vdW-DF2's also tested for a magnet, and the other methods have spin only where it found one. Wavenumbers are with the slab held still, so by the reduced mass the stretch of a bond to one of its atoms is too low, by up to about half where that atom is much the lighter. Reactants and products are each at their lowest found, and apart, from runs that aren't among those timed here. Atoms count as bonded within 1.22 times the sum of their covalent radii plus 0.1 Å, and hollows of different stacking aren't told apart.", "search": "The learned potential PET-MAD began 18 scans and 40 guesses with the bonds half made, and refined the lowest, which it also tried at 24 other places. Another learned potential climbed from 32 copies of the lowest tops. DFT tried 3 of the lowest paths, and a lower one may exist. Moves between sites and conformers are taken to be faster than the step. One calculator jumped between all these structures, which is the likely cause of any warning on its trajectory's energy.", "known_errors": ["Against 15 barriers of small molecules on Ru, Rh, Ir and NiAl, derived from measurements (three are those of functionals that match molecular beams, one of them RPBE), the mean absolute error was 0.41 eV (46% of the mean size) in rev-vdW-DF2, 0.50 (55%) in r²SCAN+rVV10, 0.35 (39%) in optB88-vdW and 0.16 (18%) in RPBE. On average rev-vdW-DF2 put the 7 from the gas 0.56 eV (77%) too low, the 5 splittings on the surface 0.29 eV (31%) too low and the 3 recombinations 0.28 eV (22%) too high. In rev-vdW-DF2, 29 differences between them of over 0.2 eV (0.87 on average) were 58% off, and 86% had the right sign. So rev-vdW-DF2 missed our pass mark (0.2 eV and 25%, with differences under 50% off and 85% right in sign). RPBE met it. Trends between faces are barely tested. No measured case had a halogen, a precursor or a large ligand, or was on Mo or a silicide.", "A random 162 steps were searched again on PET-MAD alone, about three times as hard and from another seed. In rev-vdW-DF2 its top was over 0.1 eV lower (about 14% of a typical barrier) in 24, and that much higher in 11. Only 10 of the lower ones were converged saddles that lead to the products, and those were at most 0.5 eV lower.", "As a test of the program alone, VASP made r²SCAN+rVV10 single points on the same structures for 1099 steps of smaller fragments without spin. Its barriers differed from our DFT code's by a mean 0.004 eV (0.6% of their mean size), and by at most 0.03."], "outcome": "The top is a saddle that was converged on DFT's forces, with a negative curvature along its mode. DFT relaxations from its two sides gave the structures before and after it. Those could stop at 0.05 eV/Å, so either may be a shelf and no true minimum.", "top_above_the_reactants_eV": {"rev-vdW-DF2": 2.01, "r²SCAN+rVV10": 2.12, "optB88-vdW": 2.2, "RPBE": 2.46, "range": "0.45 eV, 20% of their mean size (0.19 eV without RPBE)"}, "reaction_energy_eV": {"rev-vdW-DF2": 0.86, "r²SCAN+rVV10": 0.85, "optB88-vdW": 0.88, "RPBE": 0.89, "range": "0.04 eV, 5% of their mean size (0.03 eV without RPBE)", "signs": "agree"}, "rates": {"about": "By transition-state theory, at kT/h over the highest in free energy of the top and the two sides, with no tunnelling, diffusion or count of equivalent paths. Where two fragments meet, a constant is per site, and is to be multiplied by both coverages. The adsorbate's atoms vibrate harmonically on a rigid slab, with imaginary modes and those under 50 cm⁻¹ raised to that, which understates the entropy of what is loosely bound.", "°C": [200, 300, 400], "forward": {"rev-vdW-DF2_zero_point_change_to_the_top_eV": -0.17, "rev-vdW-DF2_prefactor_over_the_top_at_300_°C_per_s": "4.9e+12", "log10_rate_constant_per_s": {"rev-vdW-DF2": [-7.0, -3.5, -1.0], "r²SCAN+rVV10": [-8.1, -4.4, -1.8], "optB88-vdW": [-9.0, -5.2, -2.5], "RPBE": [-11.8, -7.5, -4.4], "range": [4.8, 4.0, 3.4], "range_without_RPBE": [2.0, 1.7, 1.5]}}, "backward": {"rev-vdW-DF2_zero_point_change_to_the_top_eV": -0.16, "rev-vdW-DF2_prefactor_over_the_top_at_300_°C_per_s": "1.9e+12", "log10_rate_constant_per_s": {"rev-vdW-DF2": [1.7, 3.6, 4.9], "r²SCAN+rVV10": [0.5, 2.6, 4.0], "optB88-vdW": [-0.2, 2.0, 3.5], "RPBE": [-2.8, -0.2, 1.7], "range": [4.5, 3.8, 3.2], "range_without_RPBE": [1.9, 1.6, 1.4]}}}, "in_rev-vdW-DF2": {"apart": {"CCCHCHCC*": "C to 3 Mo (×4); C to 1 Mo (×2)", "O*": "O to 3 Mo", "CCCHCCC*": "C to 3 Mo (×2); C to 2 Mo (×2); C to 1 Mo; C to 4 Mo", "OH*": "O to 2 Mo"}, "along_the_path": {"before": {"eV_against_the_top_on_the_structures_mesh": -0.73, "parting_C3–H4_Å": 1.11, "forming_H4–O9_Å": 2.04, "bonded": "C to 4 Mo (×2); C to 3 Mo (×3); C to 2 Mo; O to 3 Mo"}, "top": {"eV_against_the_top_on_the_structures_mesh": 0.0, "parting_C3–H4_Å": 1.45, "forming_H4–O9_Å": 1.22, "bonded": "C to 4 Mo (×2); C to 3 Mo (×3); H to 1 Mo; C to 1 Mo; O to 3 Mo"}, "after": {"eV_against_the_top_on_the_structures_mesh": -0.51, "parting_C3–H4_Å": 2.67, "forming_H4–O9_Å": 0.98, "bonded": "C to 4 Mo (×2); C to 3 Mo (×3); C to 1 Mo; O to 3 Mo"}}, "at_the_top": {"bonds_to_the_slab_Å": {"C1–Mo(s)": [2.08, 2.16, 2.22, 2.26], "C2–Mo(s)": [2.19, 2.3, 2.35], "C3–Mo(s)": [2.42, 2.45, 2.5], "H4–Mo(s)": [2.12], "C5–Mo(s)": [2.37], "C7–Mo(s)": [2.25, 2.32, 2.63], "C8–Mo(s)": [2.05, 2.26, 2.28, 2.37], "O9–Mo(s)": [2.11, 2.12, 2.23]}, "own_bonds_Å": {"C1–C2": 1.43, "C2–C3": 1.44, "C3–C5": 1.48, "C5–H6": 1.1, "C5–C7": 1.46, "C7–C8": 1.37, "H4–O9": 1.22}, "bader_charge_e": -3.87, "bader_charges_e": {"C1": -0.85, "C2": -0.52, "C3": -0.44, "H4": 0.42, "C5": -0.19, "H6": 0.06, "C7": -0.44, "C8": -0.82, "O9": -1.1}, "work_function_eV": {"clean": 4.45, "with_it": 4.41}, "d_band_centre_of_the_bonded_atoms_when_clean_eV": -0.2, "largest_move_of_a_slab_atom_Å": 0.21, "wavenumbers_cm-1": "1398i 222 247 283 307 310 364 384 399 408 440 460 478 499 537 586 611 724 938 942 1086 1135 1189 1253 1296 1442 2987", "structure_Å": "C1 0.00 0.00 0.12; C2 -1.21 0.32 0.80; C3 -1.58 1.71 0.87; H4 -0.29 2.29 1.21; C5 -2.90 2.17 1.35; H6 -3.15 2.06 2.42; C7 -3.26 3.39 0.65; C8 -4.36 4.04 0.17; O9 0.86 2.58 0.95; Mo(s) 0.67 -1.10 -1.51; Mo(s) -1.37 0.94 -1.41; Mo(s) 1.55 1.32 -0.61; Mo(s) -1.39 -1.72 0.03; Mo(s) -3.46 0.24 0.09; Mo(s) -0.53 3.36 -0.60; Mo(s) -3.42 2.75 -1.58; Mo(s) -2.50 5.12 -0.59; Mo(s) -5.44 2.05 0.02; Mo(s) -5.46 4.70 -1.43; Mo(s) 2.32 3.81 0.02"}}, "run_times": ["a search for a fragment's poses with the learned potential PET-MAD (74 atoms): 457 s on 16 vCPUs (AMD EPYC).", "a search for a step's saddles with the learned potential PET-MAD (75 atoms): 1,306 s on 16 vCPUs (Intel Xeon).", "rev-vdW-DF2 search for a saddle and its ends in our DFT code, with the learned potential PET-MAD choosing the steps (75 atoms): 811 s on 16 vCPUs (AMD EPYC).", "rev-vdW-DF2 relaxation of a slab in our DFT code (66 atoms): 29 s on 16 vCPUs (AMD EPYC).", "rev-vdW-DF2 single point on a slab in our DFT code, with a search for lower electronic states, 3 runs (66 to 75 atoms): 16 to 978 s each on 16 vCPUs (AMD EPYC, Intel Xeon).", "r²SCAN+rVV10 single point on a slab in our DFT code, with a search for lower electronic states, 2 runs (66 to 75 atoms): 117 to 206 s each on 16 vCPUs (AMD EPYC).", "optB88-vdW single point on a slab in our DFT code, with a search for lower electronic states, 2 runs (66 to 75 atoms): 36 to 66 s each on 16 vCPUs (AMD EPYC).", "RPBE single point on a slab in our DFT code, with a search for lower electronic states, 2 runs (66 to 75 atoms): 34 to 59 s each on 16 vCPUs (AMD EPYC).", "searches for saddles and their ends with a learned potential, and not DFT (75 atoms): 47 s on one shared H100.", "rev-vdW-DF2 force constants of an adsorbate by finite differences in our DFT code, 2 runs (75 atoms): 489 to 871 s each on 16 vCPUs (AMD EPYC, Intel Xeon)."]}